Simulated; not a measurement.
{"formula": "Ca5CuO6", "space_group": "C2/m", "property": "surface energy and band edges", "of": {"face": "(1 3 1)", "termination": "Ca5CuO6, with Ca5CuO6 at 2.38 Å beneath it as cut"}, "method": {"name": "r²SCAN on a slab, with HSE06 for the band edges that are marked so", "program": "dft", "known_error": "Magnets with a gap are untested, and on ten faces of other crystals ionisation energies were on average 0.8 eV too low in r²SCAN and 0.4 eV off in HSE06, and up to 1.7 and 1.1 too low."}, "notes": ["The slab was started in the crystal's magnetic order, and no other was tried at the face.", "The moments are sizes, for each element's outermost atoms, however deep those lie. Each is within a sphere whose radius is about 0.4 of its atom's shortest bond, so a change in that bond at the face changes the value by that alone.", "The cut breaks 15.2 Ca–O (2.35 to 2.41 Å) and 3.0 Cu–O (2.41 Å) bonds per nm², for the two new faces together.", "The slab's atoms weren't shaken in DFT, so any distortion that orders the orbitals at the face may have been missed. In our tests with a U on six faces whose ions have a choice of orbitals, shaking lowered two surface energies, by 12 and 23%.", "The slab is bare and stoichiometric. A learned potential (PET-OMat) chose its cut and starting positions, from which r²SCAN relaxed it, with its middle held. A reconstruction may have been missed.", "The remaining notes are on the crystal's structure and ground state.", "r²SCAN can choose the wrong magnetic order, or give one to a crystal that really has none."], "caution": "Some of these results are doubtful; see the notes after them.", "values": {"surface_energy_J_per_m2": 0.69, "ionisation_energy_eV": 3.73, "electron_affinity_eV": 2.83, "ionisation_energy_hse06_eV": 4.82, "electron_affinity_hse06_eV": 1.81, "gap_at_face_eV": 0.9, "tensile_surface_stress_averaged_over_directions_N_per_m": 2.1, "outer_atoms_move_out_from_slab_middle_A": {"O": {"least": -0.08, "greatest": 0.08}, "Ca": {"least": -0.06, "greatest": 0.08}, "Cu": -0.13}, "moment_within_spheres_of_topmost_atoms_μB": {"Cu": 0.61}, "their_moment_within_spheres_in_the_crystal_μB": {"Cu": 0.64}}, "structure": {"cell": {"a": 5.713, "b": 10.109, "c": 5.704, "beta": 107.64}, "sites": [["Ca", "2a", 0, 0, 0], ["Ca", "4g", 0, 0.3359, 0], ["Ca", "4h", 0, 0.1698, 0.5], ["Cu", "2d", 0, 0.5, 0.5], ["O", "4i", 0.2747, 0, 0.7223], ["O", "8j", 0.2428, 0.1662, 0.2427]], "relaxed_in": "r²SCAN", "starting_structure": "a calculated one from the Alexandria database", "slab": {"atoms": 192, "thickness_A": 19.1, "surface_cell": {"a": 7.51, "b": 17.65, "gamma": 83.9}}}, "ground_state": {"method": "r²SCAN", "program": "dft", "energy_above_hull_meV_per_atom": 94, "magnetic_order": "antiferromagnetic", "kind_of_order_is_decided_in_this_method": false}, "notes_on_the_results": {"notes": ["The surface stress isn't converged with thickness: a thinner slab gives 1.5 N/m.", "The remaining notes are on the crystal's structure and ground state.", "The magnetic order is undecided, since the lowest states are too close to rank with confidence.", "The gap depends on the order: in r²SCAN and on the same k-points, another state, with a net moment of 1.0 μB per formula unit, has a gap that is 0.10 eV narrower.", "Without a U, the gap in r²SCAN of a compound with moments on an open d shell can be several times too narrow."]}, "run_times": {"this_property": ["The learned potential PET-OMat, first guess at the structure, which DFT may not use (24 atoms): 10 s on 4 vCPUs (AMD EPYC).", "The learned potential PET-OMat, screening and relaxations of candidate slabs, 5 runs: from 10 s (at most 96 atoms) to 7.5 min (at most 96 atoms, 11 faces) on 16 vCPUs (AMD EPYC), summing to 15 min.", "r²SCAN relaxation in a fixed cell, 6 runs (6 k-points, spin-polarised, cell with vacuum): from 93 s (96 atoms, 5 steps) to 8.6 min (192 atoms, 7 steps) on 16 vCPUs (AMD EPYC), summing to 24 min.", "r²SCAN single point, 12 runs (spin-polarised): from 19 s (24 atoms, 135 k-points) to 7.0 min (192 atoms, 8 k-points, cell with vacuum) on 16 vCPUs (AMD EPYC), summing to 26 min.", "r²SCAN single point with band energies, 4 runs (spin-polarised): from 14 s (24 atoms, 75 k-points, bands at 1 k-point) to 13 min (192 atoms, 8 k-points, bands at 17 k-points, cell with vacuum) on 16 vCPUs (AMD EPYC), summing to 31 min.", "r²SCAN single point with band energies (24 atoms, 24 k-points, bands at 1 k-point, spin-polarised): 26 s on 4 vCPUs (AMD EPYC).", "HSE06 single point, 4 runs (spin-polarised): from 32 s (24 atoms, 24 k-points) to 14 min (120 atoms, 4 k-points, cell with vacuum) on 16 vCPUs (AMD EPYC), summing to 37 min.", "Together these used 35 vCPU-hours.", "These runs were for 3 cuts of its faces together."]}}